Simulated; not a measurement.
{"series": "the step X• + H₂ → X–H + H (X is the site's own atom), at the dangling bonds in a stack of nitrided SiO₂ on the polar faces of 4H-SiC", "what_changes": "the site", "about": "These values are gathered from the members' own records, and the series may have further members that aren't given here. A pair of members is compared in the methods that have both. The methods disagree on it if two put it in opposite orders, each by more than any stated margin, and it's otherwise too close to tell if one is within that margin. Signs are counted likewise. A percentage is null where the mean size is within the margin. Agreement between methods doesn't show that they're right.", "quantities": [{"quantity": "the barrier from the start, in eV", "methods_and_checks": ["Plane-wave PAW DFT, with waves that fade out about a cutoff of 510 eV and end at 561, the one k-point (¼, ¼, ¼) and 0.01 eV of Gaussian smearing. A learned potential proposed each route, and r²SCAN and HSE06 each relaxed its ends and its elastic band, unless a member's note says otherwise. The other hybrids are single points on HSE06's path, and the other functionals on r²SCAN's. Each member has its own lowest route, so the partner atoms can differ, as well as what the series changes. A route has a start and an end. Each is this route's own local minimum, with the reactants or the products side by side, and their lowest form can lie well under it. A site alone was relaxed once from the clean stack's structure, with no search for lower forms. Against 10 measured activation energies of H₂'s reaction with dangling bonds and of the H's loss, with zero-point terms, HSE06 was 0.35 eV off on average (16% of their size). That missed our marks, but beat predicting no change between like cases. The others' mean misses were: HISS 0.36 eV (17%), r²SCAN 0.39 eV (18%). At the Si and Ge of a channel, its barriers counted from H₂ in the gas were on average 0.33 eV too low (21%), and its energies to free an H atom 0.48 eV too high (18%). Some of the measured barriers count from H₂ dissolved in the oxide, which could move that first error by 0.1 eV (6%) either way. Those are all in Si, SiGe, SiC or SiO₂, and no other material's, passivant's or step's energy was checked."], "members": [{"member": "a dangling bond on C, backed by three Si (a C adatom over a second-layer C), at H182, 0.5 Å into the amorphous SiO₂ from interface 1, the Si face, (0001), of 4H-SiC under nitrided SiO₂", "HSE06": 0.32, "HISS": 0.4, "LC-ωPBE": 0.43, "r²SCAN": 0.33, "r²SCAN+rVV10": 0.34, "RPBE": 0.35}, {"member": "a dangling bond on C, backed by three Si, at H184, 0.9 Å into the 4H-SiC from interface 2, the C face, (000-1), of 4H-SiC under nitrided SiO₂", "HSE06": 0.13, "HISS": 0.26, "LC-ωPBE": 0.23, "r²SCAN": 0.13, "r²SCAN+rVV10": 0.12, "RPBE": 0.04}, {"member": "a dangling bond on Si, backed by three C, at H183, 0.7 Å into the 4H-SiC from interface 1, the Si face, (0001), of 4H-SiC under nitrided SiO₂", "note": "In HSE06 the end lies under 0.03 eV below the top, and so is hardly a minimum. In r²SCAN the end reacted as it relaxed, so it was relaxed again with H284–H285 held apart, at about a learned potential's distance. It is no minimum, and energies that count from it depend on that distance. In r²SCAN the program warned that the band's barrier is doubtful. In r²SCAN no point of the path is higher than its end, which stands for the top.", "HSE06": 0.61, "HISS": 0.59, "LC-ωPBE": 0.57, "r²SCAN": 0.6, "r²SCAN+rVV10": 0.59, "RPBE": 0.73}], "agreement": {"margin": 0.05, "all methods": {"on_each_member's_sign": {"agree": 2, "disagree": 0, "too_close_to_tell": 1}, "on_each_pair's_order": {"agree": 3, "disagree": 0}}, "HISS against HSE06": {"on_each_member's_sign": {"agree": 3, "disagree": 0}, "on_each_pair's_order": {"agree": 3, "disagree": 0}, "mean_difference": 0.0633, "mean_absolute_difference_as_percent_of_the_mean_size": 21.7, "mean_absolute_difference_in_changes_between_members_as_percent_of_their_mean_size": 31.3}, "LC-ωPBE against HSE06": {"on_each_member's_sign": {"agree": 3, "disagree": 0}, "on_each_pair's_order": {"agree": 3, "disagree": 0}, "mean_difference": 0.0567, "mean_absolute_difference_as_percent_of_the_mean_size": 23.6, "mean_absolute_difference_in_changes_between_members_as_percent_of_their_mean_size": 31.3}, "r²SCAN against HSE06": {"on_each_member's_sign": {"agree": 3, "disagree": 0}, "on_each_pair's_order": {"agree": 3, "disagree": 0}, "mean_difference": 0.0, "mean_absolute_difference_as_percent_of_the_mean_size": 1.9, "mean_absolute_difference_in_changes_between_members_as_percent_of_their_mean_size": 4.2}, "r²SCAN+rVV10 against HSE06": {"on_each_member's_sign": {"agree": 3, "disagree": 0}, "on_each_pair's_order": {"agree": 3, "disagree": 0}, "mean_difference": -0.00333, "mean_absolute_difference_as_percent_of_the_mean_size": 4.7, "mean_absolute_difference_in_changes_between_members_as_percent_of_their_mean_size": 8.3}, "RPBE against HSE06": {"on_each_member's_sign": {"agree": 2, "disagree": 0, "too_close_to_tell": 1}, "on_each_pair's_order": {"agree": 3, "disagree": 0}, "mean_difference": 0.02, "mean_absolute_difference_as_percent_of_the_mean_size": 22.6, "mean_absolute_difference_in_changes_between_members_as_percent_of_their_mean_size": 43.7}}}, {"quantity": "the reverse barrier, in eV", "methods_and_checks": ["Plane-wave PAW DFT, with waves that fade out about a cutoff of 510 eV and end at 561, the one k-point (¼, ¼, ¼) and 0.01 eV of Gaussian smearing. A learned potential proposed each route, and r²SCAN and HSE06 each relaxed its ends and its elastic band, unless a member's note says otherwise. The other hybrids are single points on HSE06's path, and the other functionals on r²SCAN's. Each member has its own lowest route, so the partner atoms can differ, as well as what the series changes. A route has a start and an end. Each is this route's own local minimum, with the reactants or the products side by side, and their lowest form can lie well under it. A site alone was relaxed once from the clean stack's structure, with no search for lower forms. Against 10 measured activation energies of H₂'s reaction with dangling bonds and of the H's loss, with zero-point terms, HSE06 was 0.35 eV off on average (16% of their size). That missed our marks, but beat predicting no change between like cases. The others' mean misses were: HISS 0.36 eV (17%), r²SCAN 0.39 eV (18%). At the Si and Ge of a channel, its barriers counted from H₂ in the gas were on average 0.33 eV too low (21%), and its energies to free an H atom 0.48 eV too high (18%). Some of the measured barriers count from H₂ dissolved in the oxide, which could move that first error by 0.1 eV (6%) either way. Those are all in Si, SiGe, SiC or SiO₂, and no other material's, passivant's or step's energy was checked."], "members": [{"member": "a dangling bond on C, backed by three Si (a C adatom over a second-layer C), at H182, 0.5 Å into the amorphous SiO₂ from interface 1, the Si face, (0001), of 4H-SiC under nitrided SiO₂", "HSE06": 0.42, "HISS": 0.53, "LC-ωPBE": 0.62, "r²SCAN": 0.29, "r²SCAN+rVV10": 0.31, "RPBE": 0.27}, {"member": "a dangling bond on C, backed by three Si, at H184, 0.9 Å into the 4H-SiC from interface 2, the C face, (000-1), of 4H-SiC under nitrided SiO₂", "HSE06": 0.12, "HISS": 0.2, "LC-ωPBE": 0.25, "r²SCAN": 0.08, "r²SCAN+rVV10": 0.08, "RPBE": 0.0}, {"member": "a dangling bond on Si, backed by three C, at H183, 0.7 Å into the 4H-SiC from interface 1, the Si face, (0001), of 4H-SiC under nitrided SiO₂", "note": "In HSE06 the end lies under 0.03 eV below the top, and so is hardly a minimum. In r²SCAN the end reacted as it relaxed, so it was relaxed again with H284–H285 held apart, at about a learned potential's distance. It is no minimum, and energies that count from it depend on that distance. In r²SCAN the program warned that the band's barrier is doubtful. In r²SCAN no point of the path is higher than its end, which stands for the top.", "HSE06": 0.01, "HISS": 0.05, "LC-ωPBE": 0.07, "r²SCAN": 0.0, "r²SCAN+rVV10": 0.0, "RPBE": 0.0}], "agreement": {"margin": 0.05, "all methods": {"on_each_member's_sign": {"agree": 1, "disagree": 0, "too_close_to_tell": 2}, "on_each_pair's_order": {"agree": 2, "disagree": 0, "too_close_to_tell": 1}}, "HISS against HSE06": {"on_each_member's_sign": {"agree": 2, "disagree": 0, "too_close_to_tell": 1}, "on_each_pair's_order": {"agree": 3, "disagree": 0}, "mean_difference": 0.0767, "mean_absolute_difference_as_percent_of_the_mean_size": 41.8, "mean_absolute_difference_in_changes_between_members_as_percent_of_their_mean_size": 17.1}, "LC-ωPBE against HSE06": {"on_each_member's_sign": {"agree": 2, "disagree": 0, "too_close_to_tell": 1}, "on_each_pair's_order": {"agree": 3, "disagree": 0}, "mean_difference": 0.13, "mean_absolute_difference_as_percent_of_the_mean_size": 70.9, "mean_absolute_difference_in_changes_between_members_as_percent_of_their_mean_size": 34.1}, "r²SCAN against HSE06": {"on_each_member's_sign": {"agree": 2, "disagree": 0, "too_close_to_tell": 1}, "on_each_pair's_order": {"agree": 3, "disagree": 0}, "mean_difference": -0.06, "mean_absolute_difference_as_percent_of_the_mean_size": 32.7, "mean_absolute_difference_in_changes_between_members_as_percent_of_their_mean_size": 29.3}, "r²SCAN+rVV10 against HSE06": {"on_each_member's_sign": {"agree": 2, "disagree": 0, "too_close_to_tell": 1}, "on_each_pair's_order": {"agree": 3, "disagree": 0}, "mean_difference": -0.0533, "mean_absolute_difference_as_percent_of_the_mean_size": 29.1, "mean_absolute_difference_in_changes_between_members_as_percent_of_their_mean_size": 24.4}, "RPBE against HSE06": {"on_each_member's_sign": {"agree": 1, "disagree": 0, "too_close_to_tell": 2}, "on_each_pair's_order": {"agree": 2, "disagree": 0, "too_close_to_tell": 1}, "mean_difference": -0.0933, "mean_absolute_difference_as_percent_of_the_mean_size": 50.9, "mean_absolute_difference_in_changes_between_members_as_percent_of_their_mean_size": 34.1}}}, {"quantity": "the reaction energy, in eV", "methods_and_checks": ["Plane-wave PAW DFT, with waves that fade out about a cutoff of 510 eV and end at 561, the one k-point (¼, ¼, ¼) and 0.01 eV of Gaussian smearing. A learned potential proposed each route, and r²SCAN and HSE06 each relaxed its ends and its elastic band, unless a member's note says otherwise. The other hybrids are single points on HSE06's path, and the other functionals on r²SCAN's. Each member has its own lowest route, so the partner atoms can differ, as well as what the series changes. A route has a start and an end. Each is this route's own local minimum, with the reactants or the products side by side, and their lowest form can lie well under it. A site alone was relaxed once from the clean stack's structure, with no search for lower forms. Against 10 measured activation energies of H₂'s reaction with dangling bonds and of the H's loss, with zero-point terms, HSE06 was 0.35 eV off on average (16% of their size). That missed our marks, but beat predicting no change between like cases. The others' mean misses were: HISS 0.36 eV (17%), r²SCAN 0.39 eV (18%). At the Si and Ge of a channel, its barriers counted from H₂ in the gas were on average 0.33 eV too low (21%), and its energies to free an H atom 0.48 eV too high (18%). Some of the measured barriers count from H₂ dissolved in the oxide, which could move that first error by 0.1 eV (6%) either way. Those are all in Si, SiGe, SiC or SiO₂, and no other material's, passivant's or step's energy was checked."], "members": [{"member": "a dangling bond on C, backed by three Si (a C adatom over a second-layer C), at H182, 0.5 Å into the amorphous SiO₂ from interface 1, the Si face, (0001), of 4H-SiC under nitrided SiO₂", "HSE06": -0.1, "HISS": -0.14, "LC-ωPBE": -0.19, "r²SCAN": 0.04, "r²SCAN+rVV10": 0.02, "RPBE": 0.09}, {"member": "a dangling bond on C, backed by three Si, at H184, 0.9 Å into the 4H-SiC from interface 2, the C face, (000-1), of 4H-SiC under nitrided SiO₂", "HSE06": 0.0, "HISS": 0.06, "LC-ωPBE": -0.02, "r²SCAN": 0.05, "r²SCAN+rVV10": 0.04, "RPBE": 0.04}, {"member": "a dangling bond on Si, backed by three C, at H183, 0.7 Å into the 4H-SiC from interface 1, the Si face, (0001), of 4H-SiC under nitrided SiO₂", "note": "In HSE06 the end lies under 0.03 eV below the top, and so is hardly a minimum. In r²SCAN the end reacted as it relaxed, so it was relaxed again with H284–H285 held apart, at about a learned potential's distance. It is no minimum, and energies that count from it depend on that distance. In r²SCAN the program warned that the band's barrier is doubtful. In r²SCAN no point of the path is higher than its end, which stands for the top.", "HSE06": 0.59, "HISS": 0.54, "LC-ωPBE": 0.5, "r²SCAN": 0.6, "r²SCAN+rVV10": 0.59, "RPBE": 0.73}], "agreement": {"margin": 0.05, "all methods": {"on_each_member's_sign": {"agree": 1, "disagree": 1, "too_close_to_tell": 1}, "on_each_pair's_order": {"agree": 2, "disagree": 0, "too_close_to_tell": 1}}, "HISS against HSE06": {"on_each_member's_sign": {"agree": 2, "disagree": 0, "too_close_to_tell": 1}, "on_each_pair's_order": {"agree": 3, "disagree": 0}, "mean_difference": -0.01, "mean_absolute_difference_as_percent_of_the_mean_size": 21.7, "mean_absolute_difference_in_changes_between_members_as_percent_of_their_mean_size": 15.9}, "LC-ωPBE against HSE06": {"on_each_member's_sign": {"agree": 2, "disagree": 0, "too_close_to_tell": 1}, "on_each_pair's_order": {"agree": 3, "disagree": 0}, "mean_difference": -0.0667, "mean_absolute_difference_as_percent_of_the_mean_size": 29.0, "mean_absolute_difference_in_changes_between_members_as_percent_of_their_mean_size": 10.1}, "r²SCAN against HSE06": {"on_each_member's_sign": {"agree": 1, "disagree": 0, "too_close_to_tell": 2}, "on_each_pair's_order": {"agree": 2, "disagree": 0, "too_close_to_tell": 1}, "mean_difference": 0.0667, "mean_absolute_difference_as_percent_of_the_mean_size": 29.0, "mean_absolute_difference_in_changes_between_members_as_percent_of_their_mean_size": 18.8}, "r²SCAN+rVV10 against HSE06": {"on_each_member's_sign": {"agree": 1, "disagree": 0, "too_close_to_tell": 2}, "on_each_pair's_order": {"agree": 2, "disagree": 0, "too_close_to_tell": 1}, "mean_difference": 0.0533, "mean_absolute_difference_as_percent_of_the_mean_size": 23.2, "mean_absolute_difference_in_changes_between_members_as_percent_of_their_mean_size": 17.4}, "RPBE against HSE06": {"on_each_member's_sign": {"agree": 1, "disagree": 1, "too_close_to_tell": 1}, "on_each_pair's_order": {"agree": 2, "disagree": 0, "too_close_to_tell": 1}, "mean_difference": 0.123, "mean_absolute_difference_as_percent_of_the_mean_size": 53.6, "mean_absolute_difference_in_changes_between_members_as_percent_of_their_mean_size": 21.7}}}, {"quantity": "the top's height over the separated reactants, with the site neutral, any molecule in the gas and any carrier at the band edge of 4H-SiC, in eV", "methods_and_checks": ["Plane-wave PAW DFT, with waves that fade out about a cutoff of 510 eV and end at 561, the one k-point (¼, ¼, ¼) and 0.01 eV of Gaussian smearing. A learned potential proposed each route, and r²SCAN and HSE06 each relaxed its ends and its elastic band, unless a member's note says otherwise. The other hybrids are single points on HSE06's path, and the other functionals on r²SCAN's. Each member has its own lowest route, so the partner atoms can differ, as well as what the series changes. A route has a start and an end. Each is this route's own local minimum, with the reactants or the products side by side, and their lowest form can lie well under it. A site alone was relaxed once from the clean stack's structure, with no search for lower forms. Against 10 measured activation energies of H₂'s reaction with dangling bonds and of the H's loss, with zero-point terms, HSE06 was 0.35 eV off on average (16% of their size). That missed our marks, but beat predicting no change between like cases. The others' mean misses were: HISS 0.36 eV (17%), r²SCAN 0.39 eV (18%). At the Si and Ge of a channel, its barriers counted from H₂ in the gas were on average 0.33 eV too low (21%), and its energies to free an H atom 0.48 eV too high (18%). Some of the measured barriers count from H₂ dissolved in the oxide, which could move that first error by 0.1 eV (6%) either way. Those are all in Si, SiGe, SiC or SiO₂, and no other material's, passivant's or step's energy was checked."], "members": [{"member": "a dangling bond on C, backed by three Si (a C adatom over a second-layer C), at H182, 0.5 Å into the amorphous SiO₂ from interface 1, the Si face, (0001), of 4H-SiC under nitrided SiO₂", "HSE06": 0.37, "HISS": 0.43, "LC-ωPBE": 0.5, "r²SCAN": 0.34, "r²SCAN+rVV10": 0.24, "RPBE": 0.51}, {"member": "a dangling bond on C, backed by three Si, at H184, 0.9 Å into the 4H-SiC from interface 2, the C face, (000-1), of 4H-SiC under nitrided SiO₂", "HSE06": 0.82, "HISS": 0.85, "LC-ωPBE": 0.87, "r²SCAN": 0.76, "r²SCAN+rVV10": 0.64, "RPBE": 1.15}, {"member": "a dangling bond on Si, backed by three C, at H183, 0.7 Å into the 4H-SiC from interface 1, the Si face, (0001), of 4H-SiC under nitrided SiO₂", "note": "In HSE06 the end lies under 0.03 eV below the top, and so is hardly a minimum. In r²SCAN the end reacted as it relaxed, so it was relaxed again with H284–H285 held apart, at about a learned potential's distance. It is no minimum, and energies that count from it depend on that distance. In r²SCAN the program warned that the band's barrier is doubtful. In r²SCAN no point of the path is higher than its end, which stands for the top.", "HSE06": 0.85, "HISS": 0.79, "LC-ωPBE": 0.8, "r²SCAN": 0.76, "r²SCAN+rVV10": 0.64, "RPBE": 1.2}], "agreement": {"margin": 0.05, "all methods": {"on_each_member's_sign": {"agree": 3, "disagree": 0}, "on_each_pair's_order": {"agree": 2, "disagree": 0, "too_close_to_tell": 1}}, "HISS against HSE06": {"on_each_member's_sign": {"agree": 3, "disagree": 0}, "on_each_pair's_order": {"agree": 2, "disagree": 0, "too_close_to_tell": 1}, "mean_difference": 0.01, "mean_absolute_difference_as_percent_of_the_mean_size": 7.4, "mean_absolute_difference_in_changes_between_members_as_percent_of_their_mean_size": 25.0}, "LC-ωPBE against HSE06": {"on_each_member's_sign": {"agree": 3, "disagree": 0}, "on_each_pair's_order": {"agree": 2, "disagree": 0, "too_close_to_tell": 1}, "mean_difference": 0.0433, "mean_absolute_difference_as_percent_of_the_mean_size": 11.3, "mean_absolute_difference_in_changes_between_members_as_percent_of_their_mean_size": 37.5}, "r²SCAN against HSE06": {"on_each_member's_sign": {"agree": 3, "disagree": 0}, "on_each_pair's_order": {"agree": 2, "disagree": 0, "too_close_to_tell": 1}, "mean_difference": -0.06, "mean_absolute_difference_as_percent_of_the_mean_size": 8.8, "mean_absolute_difference_in_changes_between_members_as_percent_of_their_mean_size": 12.5}, "r²SCAN+rVV10 against HSE06": {"on_each_member's_sign": {"agree": 3, "disagree": 0}, "on_each_pair's_order": {"agree": 2, "disagree": 0, "too_close_to_tell": 1}, "mean_difference": -0.173, "mean_absolute_difference_as_percent_of_the_mean_size": 25.5, "mean_absolute_difference_in_changes_between_members_as_percent_of_their_mean_size": 16.7}, "RPBE against HSE06": {"on_each_member's_sign": {"agree": 3, "disagree": 0}, "on_each_pair's_order": {"agree": 2, "disagree": 0, "too_close_to_tell": 1}, "mean_difference": 0.273, "mean_absolute_difference_as_percent_of_the_mean_size": 40.2, "mean_absolute_difference_in_changes_between_members_as_percent_of_their_mean_size": 43.7}}}, {"quantity": "the reaction energy between the separated reactants and products, in eV", "methods_and_checks": ["Plane-wave PAW DFT, with waves that fade out about a cutoff of 510 eV and end at 561, the one k-point (¼, ¼, ¼) and 0.01 eV of Gaussian smearing. A learned potential proposed each route, and r²SCAN and HSE06 each relaxed its ends and its elastic band, unless a member's note says otherwise. The other hybrids are single points on HSE06's path, and the other functionals on r²SCAN's. Each member has its own lowest route, so the partner atoms can differ, as well as what the series changes. A route has a start and an end. Each is this route's own local minimum, with the reactants or the products side by side, and their lowest form can lie well under it. A site alone was relaxed once from the clean stack's structure, with no search for lower forms. Against 10 measured activation energies of H₂'s reaction with dangling bonds and of the H's loss, with zero-point terms, HSE06 was 0.35 eV off on average (16% of their size). That missed our marks, but beat predicting no change between like cases. The others' mean misses were: HISS 0.36 eV (17%), r²SCAN 0.39 eV (18%). At the Si and Ge of a channel, its barriers counted from H₂ in the gas were on average 0.33 eV too low (21%), and its energies to free an H atom 0.48 eV too high (18%). Some of the measured barriers count from H₂ dissolved in the oxide, which could move that first error by 0.1 eV (6%) either way. Those are all in Si, SiGe, SiC or SiO₂, and no other material's, passivant's or step's energy was checked."], "members": [{"member": "a dangling bond on C, backed by three Si (a C adatom over a second-layer C), at H182, 0.5 Å into the amorphous SiO₂ from interface 1, the Si face, (0001), of 4H-SiC under nitrided SiO₂", "HSE06": -0.1, "HISS": -0.14, "LC-ωPBE": -0.17, "r²SCAN": 0.11, "r²SCAN+rVV10": 0.08, "RPBE": 0.13}, {"member": "a dangling bond on C, backed by three Si, at H184, 0.9 Å into the 4H-SiC from interface 2, the C face, (000-1), of 4H-SiC under nitrided SiO₂", "HSE06": 0.21, "HISS": 0.19, "LC-ωPBE": 0.13, "r²SCAN": 0.39, "r²SCAN+rVV10": 0.35, "RPBE": 0.48}, {"member": "a dangling bond on Si, backed by three C, at H183, 0.7 Å into the 4H-SiC from interface 1, the Si face, (0001), of 4H-SiC under nitrided SiO₂", "note": "In HSE06 the end lies under 0.03 eV below the top, and so is hardly a minimum. In r²SCAN the end reacted as it relaxed, so it was relaxed again with H284–H285 held apart, at about a learned potential's distance. It is no minimum, and energies that count from it depend on that distance. In r²SCAN the program warned that the band's barrier is doubtful. In r²SCAN no point of the path is higher than its end, which stands for the top.", "HSE06": 0.68, "HISS": 0.6, "LC-ωPBE": 0.57, "r²SCAN": 0.78, "r²SCAN+rVV10": 0.75, "RPBE": 0.9}], "agreement": {"margin": 0.05, "all methods": {"on_each_member's_sign": {"agree": 2, "disagree": 1}, "on_each_pair's_order": {"agree": 3, "disagree": 0}}, "HISS against HSE06": {"on_each_member's_sign": {"agree": 3, "disagree": 0}, "on_each_pair's_order": {"agree": 3, "disagree": 0}, "mean_difference": -0.0467, "mean_absolute_difference_as_percent_of_the_mean_size": 14.1, "mean_absolute_difference_in_changes_between_members_as_percent_of_their_mean_size": 7.7}, "LC-ωPBE against HSE06": {"on_each_member's_sign": {"agree": 3, "disagree": 0}, "on_each_pair's_order": {"agree": 3, "disagree": 0}, "mean_difference": -0.0867, "mean_absolute_difference_as_percent_of_the_mean_size": 26.3, "mean_absolute_difference_in_changes_between_members_as_percent_of_their_mean_size": 5.1}, "r²SCAN against HSE06": {"on_each_member's_sign": {"agree": 2, "disagree": 1}, "on_each_pair's_order": {"agree": 3, "disagree": 0}, "mean_difference": 0.163, "mean_absolute_difference_as_percent_of_the_mean_size": 49.5, "mean_absolute_difference_in_changes_between_members_as_percent_of_their_mean_size": 14.1}, "r²SCAN+rVV10 against HSE06": {"on_each_member's_sign": {"agree": 2, "disagree": 1}, "on_each_pair's_order": {"agree": 3, "disagree": 0}, "mean_difference": 0.13, "mean_absolute_difference_as_percent_of_the_mean_size": 39.4, "mean_absolute_difference_in_changes_between_members_as_percent_of_their_mean_size": 14.1}, "RPBE against HSE06": {"on_each_member's_sign": {"agree": 2, "disagree": 1}, "on_each_pair's_order": {"agree": 3, "disagree": 0}, "mean_difference": 0.24, "mean_absolute_difference_as_percent_of_the_mean_size": 72.7, "mean_absolute_difference_in_changes_between_members_as_percent_of_their_mean_size": 6.4}}}]}